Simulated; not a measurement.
{"material": "amorphous SiO₂/largely crystalline HfO₂ with an oxide layer of 75% Lu and 25% Ba", "family": "dipole layers between amorphous silica and largely crystalline hafnia", "design": {"dopant": "Lu", "codopant": "Ba", "share": 25}, "added_cations_1e14_per_cm2": {"Ba": 1.81, "Lu": 5.44}, "method": "Learned potentials made this structure. NEP89 quenched the two films, and PET-MAD relaxed them, and then, with every mass set to 25 u, melted the middle of the stack at 5000 K, held it at 3200 K for 4.5 ps, cooled it to 1400 K in 9 ps and then to 100 K, and relaxed it. r²SCAN at 500 eV (PAW, Γ point, dipole correction) then relaxed it for up to 12 steps, towards 0.12 eV/Å. Atoms tagged 0 stayed where the potentials put them, and those tagged 2 moved as one body. The undoped stacks' and crystalline oxides' values were calculated beforehand in the DFT code, with the same PAW files. A threshold shift is the vacuum step of a blank, which is the same stack with a layer of HfO₂, less this stack's.", "check_against_measurements": "This method missed its check: for six elements, differences between mean shifts were 0.32 V off, where 0.25 was allowed and predicting no change gives 0.44. That supports a large change's direction, and not its size. The other quantities are unchecked. No measured shift was compared for Ba. No measured shift was compared for Lu.", "limits": "There is no silicon channel, gate metal or fixed charge, and the layer was put at the interface by hand. The potentials have no explicit long-range electrostatics. PET-MAD's energies favour large dipoles more than r²SCAN's do, so it probably exaggerates differences between layers. The slab's free faces can set its gap. The melt's height is fixed by an assumed volume for each oxide, which the added thickness mostly repeats.", "note": "This is one small glass. Its step scatters from glass to glass by 0.6 to 1.2 V, depending on the layer, so only the mean of many is a prediction. A state's shares are as the DFT code divides it among the atoms, and another division would give other shares.", "zero_of_the_shifts": "The blank only adds HfO₂ to HfO₂, which should shift nothing, yet its vacuum step lies 0.26 ± 0.05 V from that of the stack with no layer, for an unknown cause. So the zero of these shifts is unsure by about that much, and those from the blank were mostly more negative than the measured ones.", "threshold_shift_of_all_cells_V": {"mean": -0.548, "standard_error": 0.073, "cells": 128, "mean_from_the_stack_with_no_layer": -0.284}, "r2SCAN": {"vacuum_step_hafnia_less_silica_eV": -1.383, "slab_gap_eV": 3.994, "highest_filled_state_shares": {"O": 0.92, "Si": 0.04, "Hf": 0.0, "Ba": 0.03, "Lu": 0.01}, "lowest_empty_state_shares": {"O": 0.39, "Si": 0.0, "Hf": 0.6, "Ba": 0.0, "Lu": 0.01}, "threshold_shift_V": -0.21, "largest_force_left_eV_per_angstrom": 1.538, "dopants": {"Ba": {"effective_coordination_number": 5.76, "oxygen_bond_angstrom": 2.718, "share_of_its_oxygens_on_Si": 0.77, "share_of_its_oxygens_on_Hf": 0.31}, "Lu": {"effective_coordination_number": 5.01, "oxygen_bond_angstrom": 2.184, "share_of_its_oxygens_on_Si": 0.54, "share_of_its_oxygens_on_Hf": 0.54}}, "Si_O_Si_bridges": 40, "oxygens_on_one_Si": 16, "O_O_bonds": 0}, "structure_from_the_learned_potentials": {"cell_angstrom": [10.5, 10.5, 29.0], "elements": "O O O Si O Si O Si O O O Si Si O Si O Si O O Si O O O Si Si O O O Si Si O Si O Si O Si O Si O Si O O Si O Si O O O O Si O O O O O O O O O O Si O Si O Si O O O O O Si O O O O O Hf O Hf Hf Hf Hf O O O O Hf O O Hf O O Hf O O Hf O O Hf O O O Hf O O O O Hf O Hf Hf O O O Hf O Hf O Hf O Hf O O Hf O O O O O O O O O O Hf Hf O Hf O Hf O O Hf O O O Ba O Lu O Lu O Lu Lu O Ba O Lu O O Lu O O", "tags": "0001011001011100000101101101110001101010100110110100101011000011010100011111211122112121222222122211211121212212221112121112222121121121221221121111111111111111111", "positions_angstrom": [[5.747, 2.725, 7.524], [1.735, 3.892, 5.556], [0.318, 4.396, 7.702], [6.16, 3.164, 9.046], [6.294, 5.914, 7.384], [5.318, 0.066, 15.36], [1.398, 3.753, 10.052], [0.259, 4.372, 6.075], [9.318, 0.576, 5.294], [9.632, 3.161, 11.971], [5.131, 6.697, 5.288], [6.912, 4.846, 13.288], [0.59, 4.879, 9.268], [9.997, 9.76, 12.084], [8.843, 1.992, 5.954], [10.344, 5.91, 5.672], [7.461, 5.685, 8.486], [9.013, 8.357, 5.934], [1.593, 8.544, 7.658], [6.917, 9.381, 13.157], [6.5, 4.325, 5.333], [5.618, 8.949, 9.646], [0.351, 8.654, 9.942], [5.953, 2.95, 5.935], [1.537, 7.937, 9.153], [3.652, 5.452, 11.698], [3.918, 0.04, 8.521], [9.749, 5.213, 10.231], [9.68, 4.814, 11.851], [4.226, 8.928, 8.834], [9.634, 3.344, 5.464], [9.035, 6.769, 6.136], [1.346, 0.962, 8.326], [4.527, 4.176, 11.286], [7.164, 0.344, 12.456], [6.416, 5.857, 5.755], [8.295, 5.418, 12.554], [2.049, 9.017, 6.175], [6.544, 2.02, 10.1], [10.226, 0.905, 8.357], [7.045, 6.655, 9.766], [4.352, 7.884, 7.627], [3.193, 3.701, 6.284], [1.384, 6.34, 9.172], [6.877, 8.155, 10.383], [0.735, 9.336, 5.318], [2.996, 8.423, 9.795], [4.955, 4.068, 9.696], [9.304, 1.963, 7.523], [9.685, 9.616, 10.514], [8.743, 6.346, 7.708], [9.842, 10.011, 7.63], [0.598, 5.24, 12.545], [4.4, 3.028, 5.371], [7.979, 8.77, 14.118], [3.531, 5.275, 6.765], [0.603, 10.324, 14.366], [3.762, 2.813, 11.764], [7.236, 1.981, 5.619], [2.794, 10.474, 6.283], [9.833, 9.723, 6.03], [7.792, 6.409, 5.18], [0.979, 9.946, 12.79], [8.251, 8.975, 10.161], [3.943, 6.858, 6.391], [9.741, 0.653, 9.894], [7.516, 4.09, 8.803], [6.048, 4.191, 12.024], [2.828, 7.73, 5.578], [3.059, 2.506, 7.406], [2.815, 0.906, 7.636], [6.456, 8.317, 11.945], [1.542, 1.295, 16.708], [4.012, 2.309, 18.173], [0.717, 8.484, 17.826], [1.814, 2.696, 14.328], [0.488, 5.619, 23.389], [4.234, 4.955, 19.293], [7.405, 2.804, 15.827], [0.462, 1.703, 19.686], [2.239, 8.283, 22.284], [7.487, 5.619, 23.389], [4.504, 7.09, 17.488], [3.786, 10.499, 15.938], [7.488, 6.872, 21.806], [2.024, 0.528, 19.365], [9.237, 8.282, 22.287], [6.068, 0.132, 19.49], [7.485, 4.148, 22.001], [5.734, 3.032, 22.291], [0.486, 9.398, 22.002], [9.236, 4.471, 23.816], [7.488, 0.367, 23.395], [7.485, 1.621, 21.814], [9.387, 0.538, 19.188], [0.487, 0.366, 23.396], [5.742, 9.72, 23.817], [2.237, 4.469, 23.819], [9.037, 4.122, 18.384], [2.295, 8.087, 20.206], [7.49, 9.4, 21.998], [9.598, 5.925, 19.0], [5.677, 3.768, 18.552], [7.399, 2.497, 18.062], [5.732, 1.664, 23.768], [5.517, 1.698, 15.191], [2.235, 6.912, 23.757], [0.506, 7.405, 19.439], [5.737, 6.914, 23.759], [3.986, 5.619, 23.387], [4.097, 0.967, 19.714], [3.984, 4.146, 21.999], [9.235, 9.718, 23.82], [9.238, 1.662, 23.768], [0.411, 1.601, 15.168], [1.936, 5.954, 18.933], [7.74, 6.9, 19.623], [2.234, 1.659, 23.77], [3.848, 6.943, 19.532], [5.734, 4.474, 23.813], [4.53, 5.765, 15.876], [3.14, 4.352, 16.64], [5.441, 9.738, 13.945], [2.235, 3.029, 22.294], [0.487, 6.871, 21.804], [3.987, 6.872, 21.804], [2.239, 9.717, 23.814], [5.744, 2.581, 20.194], [9.239, 6.912, 23.761], [9.251, 8.152, 20.221], [7.187, 5.004, 19.066], [0.487, 1.619, 21.812], [2.225, 2.946, 20.206], [5.733, 7.695, 20.022], [9.235, 3.031, 22.293], [2.399, 4.096, 18.535], [3.984, 1.62, 21.812], [5.74, 8.283, 22.285], [1.688, 0.76, 12.115], [3.989, 0.366, 23.395], [3.992, 9.399, 22.001], [9.131, 2.921, 20.17], [7.642, 1.328, 19.727], [0.487, 4.146, 22.002], [5.744, 4.053, 16.548], [7.423, 3.387, 13.894], [8.988, 9.227, 16.238], [3.92, 9.636, 18.751], [7.663, 2.239, 11.878], [3.193, 6.38, 14.688], [5.804, 8.964, 18.06], [1.893, 8.627, 12.689], [3.458, 2.303, 15.886], [2.256, 9.897, 17.504], [7.594, 7.88, 17.986], [4.262, 0.268, 11.651], [8.947, 1.532, 15.598], [2.299, 6.55, 12.849], [6.024, 5.664, 14.344], [6.432, 10.065, 16.401], [1.583, 2.939, 11.99], [0.467, 3.303, 18.303], [8.691, 4.175, 16.473]]}, "structure_after_r2SCAN": {"cell_angstrom": [10.5, 10.5, 29.0], "elements": "O O O Si O Si O Si O O O Si Si O Si O Si O O Si O O O Si Si O O O Si Si O Si O Si O Si O Si O Si O O Si O Si O O O O Si O O O O O O O O O O Si O Si O Si O O O O O Si O O O O O Hf O Hf Hf Hf Hf O O O O Hf O O Hf O O Hf O O Hf O O Hf O O O Hf O O O O Hf O Hf Hf O O O Hf O Hf O Hf O Hf O O Hf O O O O O O O O O O Hf Hf O Hf O Hf O O Hf O O O Ba O Lu O Lu O Lu Lu O Ba O Lu O O Lu O O", "tags": "0001011001011100000101101101110001101010100110110100101011000011010100011111211122112121222222122211211121212212221112121112222121121121221221121111111111111111111", "positions_angstrom": [[5.747, 2.725, 7.524], [1.735, 3.892, 5.556], [0.318, 4.396, 7.702], [6.162, 3.178, 9.03], [6.294, 5.914, 7.384], [5.367, -0.09, 15.055], [1.582, 3.771, 9.983], [0.259, 4.372, 6.075], [9.318, 0.576, 5.294], [9.93, 3.124, 11.905], [5.131, 6.697, 5.288], [7.12, 4.733, 13.036], [0.706, 4.868, 9.235], [10.11, 9.908, 12.044], [8.843, 1.992, 5.954], [10.344, 5.91, 5.672], [7.461, 5.685, 8.486], [9.013, 8.357, 5.934], [1.593, 8.544, 7.658], [6.922, 9.22, 12.954], [6.5, 4.325, 5.333], [5.709, 8.993, 9.521], [0.393, 8.671, 9.928], [5.953, 2.95, 5.935], [1.59, 7.944, 9.149], [3.713, 5.688, 11.398], [3.918, 0.04, 8.521], [9.872, 5.17, 10.188], [9.9, 4.775, 11.797], [4.256, 8.932, 8.824], [9.634, 3.344, 5.464], [9.035, 6.769, 6.136], [1.346, 0.962, 8.326], [4.601, 4.401, 11.178], [7.188, 0.178, 12.236], [6.416, 5.857, 5.755], [8.569, 5.349, 12.545], [2.049, 9.017, 6.175], [6.537, 2.006, 10.072], [10.226, 0.905, 8.357], [7.077, 6.643, 9.733], [4.352, 7.884, 7.627], [3.193, 3.701, 6.284], [1.438, 6.356, 9.127], [6.905, 8.14, 10.287], [0.735, 9.336, 5.318], [3.038, 8.43, 9.793], [4.895, 4.018, 9.6], [9.304, 1.963, 7.523], [9.73, 9.6, 10.522], [8.743, 6.346, 7.708], [9.842, 10.011, 7.63], [0.814, 5.239, 12.459], [4.4, 3.028, 5.371], [8.033, 8.579, 13.821], [3.531, 5.275, 6.765], [0.797, 10.57, 14.256], [3.912, 3.101, 11.911], [7.236, 1.981, 5.619], [2.794, 10.474, 6.283], [9.833, 9.723, 6.03], [7.792, 6.409, 5.18], [1.133, 10.088, 12.729], [8.302, 8.957, 10.171], [3.943, 6.858, 6.391], [9.683, 0.668, 9.886], [7.516, 4.09, 8.803], [6.146, 4.652, 11.703], [2.828, 7.73, 5.578], [3.059, 2.506, 7.406], [2.815, 0.906, 7.636], [6.402, 8.166, 11.797], [1.556, 1.176, 16.673], [4.27, 2.07, 17.721], [0.979, 8.165, 17.355], [1.78, 2.629, 14.244], [0.8, 5.303, 22.91], [4.544, 4.68, 18.887], [7.511, 2.492, 15.334], [0.779, 1.43, 19.149], [2.551, 7.968, 21.806], [7.798, 5.304, 22.91], [4.81, 6.866, 17.138], [3.817, 10.384, 15.566], [7.8, 6.556, 21.327], [2.308, 0.186, 19.105], [9.549, 7.967, 21.809], [6.367, -0.157, 19.094], [7.797, 3.832, 21.523], [6.046, 2.716, 21.812], [0.798, 9.082, 21.523], [9.547, 4.156, 23.338], [7.8, 0.052, 22.916], [7.797, 1.306, 21.335], [9.676, 0.292, 18.662], [0.799, 0.051, 22.917], [6.054, 9.404, 23.338], [2.549, 4.154, 23.34], [9.315, 3.826, 17.917], [2.592, 7.832, 19.724], [7.802, 9.085, 21.519], [9.879, 5.643, 18.478], [5.962, 3.489, 18.122], [7.659, 2.227, 17.58], [6.044, 1.348, 23.289], [5.568, 1.525, 14.778], [2.547, 6.596, 23.278], [0.798, 7.105, 18.972], [6.049, 6.599, 23.28], [4.298, 5.304, 22.908], [4.369, 0.706, 19.258], [4.295, 3.831, 21.52], [9.547, 9.403, 23.341], [9.55, 1.346, 23.289], [0.322, 1.76, 15.245], [2.246, 5.681, 18.55], [8.042, 6.618, 19.135], [2.546, 1.344, 23.291], [4.144, 6.654, 19.128], [6.046, 4.158, 23.334], [4.812, 5.574, 15.545], [3.424, 4.146, 16.247], [5.448, 9.55, 13.678], [2.547, 2.714, 21.815], [0.798, 6.555, 21.325], [4.299, 6.556, 21.325], [2.551, 9.402, 23.336], [6.055, 2.289, 19.73], [9.551, 6.597, 23.282], [9.552, 7.858, 19.741], [7.496, 4.72, 18.582], [0.799, 1.304, 21.333], [2.545, 2.633, 19.731], [6.043, 7.434, 19.595], [9.547, 2.716, 21.814], [2.711, 3.852, 18.13], [4.296, 1.305, 21.333], [6.052, 7.968, 21.806], [1.895, 0.802, 11.941], [4.301, 0.051, 22.916], [4.303, 9.084, 21.522], [9.424, 2.648, 19.673], [7.922, 1.048, 19.249], [0.799, 3.831, 21.523], [6.051, 3.821, 16.16], [7.453, 3.096, 13.359], [9.275, 8.95, 15.784], [4.19, 9.453, 18.215], [8.187, 1.859, 11.483], [3.479, 6.314, 14.421], [6.079, 8.702, 17.66], [1.937, 8.713, 12.688], [3.529, 2.114, 15.505], [2.403, 9.711, 17.143], [7.864, 7.594, 17.504], [4.572, 0.585, 11.448], [8.841, 1.053, 15.012], [2.438, 6.664, 12.704], [6.381, 5.506, 14.223], [6.524, 9.954, 16.058], [1.727, 2.983, 11.973], [0.758, 3.172, 17.909], [9.268, 3.496, 15.918]]}, "run_times": ["melt and quench of 2 cells with the learned potential PET-MAD, 64 runs (163 atoms): 1,997 to 6,034 s each on 4 vCPUs (AMD EPYC, Intel Xeon).", "r²SCAN relaxation, 128 runs (163 atoms): 150 to 2,032 s each on 16 vCPUs (AMD EPYC, Intel Xeon).", "HSE06 single point, 4 runs (163 atoms): 460 to 1,134 s each on 16 vCPUs (AMD EPYC, Intel Xeon)."]}